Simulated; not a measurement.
{"formula": "Li2Te", "space_group": "Fm-3m", "property": "elastic stiffness", "method": {"name": "r²SCAN, from the stresses under strains of about 1% with the atoms relaxed, at 0 K", "program": "dft", "known_error": "In our tests of r²SCAN on semiconductors and insulators without moments, the bulk modulus was typically 6% from the measured one (167 crystals), and the shear modulus 4%, mostly too high (57)."}, "notes": ["The constants are the independent ones, in Voigt's notation.", "The first three moduli are a polycrystal's, as Hill's means of Reuss's and Voigt's bounds, and they give the sound speeds and the Debye temperature. The hydrostatic bulk modulus is a single crystal's, in the limit of zero pressure. The minimum conductivity is Cahill's estimate of what vibrations alone would carry in the same solid fully disordered, at high temperature, and isn't the crystal's.", "An elastically stable crystal can still have unstable vibrations.", "The values leave out spin–orbit coupling.", "The remaining notes are on the crystal's structure and ground state.", "The gap in r²SCAN is typically 20 to 30% too narrow, by our tests.", "With spin–orbit coupling a gap in r²SCAN is usually too narrow, so it needn't be nearer the real one than the gap without."], "caution": "The crystal's structure or ground state is in some doubt; see the notes after the results.", "values": {"bulk_modulus_GPa": 26.8, "shear_modulus_GPa": 19.9, "young_modulus_GPa": 47.9, "poisson_ratio": 0.2, "elastically_stable": true, "elastic_constants_GPa": {"C11": 49.1, "C12": 15.6, "C44": 22.4}, "density_g_per_cm3": 3.4, "hydrostatic_bulk_modulus_GPa": 26.8, "bulk_modulus_bounds_GPa": [26.8, 26.8], "shear_modulus_bounds_GPa": [19.7, 20.1], "universal_anisotropy_index": 0.12, "bulk_over_shear_modulus": 1.34, "young_moduli_along_x_y_z_GPa": [41.6, 41.6, 41.6], "linear_compressibilities_along_x_y_z_per_TPa": [12.5, 12.5, 12.5], "longitudinal_sound_speed_km_per_s": 3.96, "transverse_sound_speed_km_per_s": 2.42, "mean_sound_speed_km_per_s": 2.67, "debye_temperature_K": 280, "minimum_lattice_thermal_conductivity_W_per_m_K": 0.6}, "measured": ["Measured: density 3.39 g/cm³ (fluorite, X-ray)."], "structure": {"cell": {"a": 6.512}, "sites": [["Li", "8c", 0.25, 0.25, 0.25], ["Te", "4a", 0, 0, 0]], "relaxed_in": "r²SCAN", "starting_structure": "a measured one from the Crystallography Open Database"}, "ground_state": {"method": "r²SCAN", "program": "dft", "energy_above_hull_meV_per_atom": 0, "magnetic_order": "none"}, "notes_on_the_results": {"notes": ["The remaining notes are on the crystal's structure and ground state.", "Learned potentials relaxed some other structures of this formula and put them higher, and DFT didn't calculate them, so one may still be lower."]}, "run_times": {"this_property": ["r²SCAN relaxation in a fixed cell for the elastic constants, 2 runs (3 atoms, 7×7×7 k-mesh, 3 steps): 6 to 9 s each on 4 vCPUs (Intel Xeon)."]}}